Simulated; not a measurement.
{"material": "La₀.₅Bi₀.₅Ga₀.₅Sc₀.₅O₃/KTaO₃ on BaTiO₃(001)", "family": "junctions of perovskite oxides", "design": {"substrate": "BaTiO3", "face": "001", "first": "La0.5Bi0.5Ga0.5Sc0.5O3", "second": "KTaO3"}, "junction": "La₀.₅Bi₀.₅Ga₀.₅Sc₀.₅O₃/KTaO₃ on BaTiO₃(001)", "structure": "perovskite", "substrate": "BaTiO₃", "face": "(001)", "method": {"program": "dft", "version": "0.2.0 for most permittivities and relaxations of superlattices", "settings": "PAW at 520 eV. Each layer is relaxed in r²SCAN as a strained bulk crystal. Its band edges are those of a dielectric-dependent hybrid, which is PBE0 with its share of exact exchange set once to the inverse of the layer's electronic permittivity in r²SCAN. r²SCAN adds the shifts from a finer k-mesh and from spin–orbit coupling. The potentials at the atoms of an r²SCAN superlattice line up the two layers, whose middles are held while the interfaces relax, and the barriers are the mean of its two interfaces'."}, "check_against_measurements": {"summary": "The barrier for holes was compared with five measured junctions (Schafranek et al., 2011; Treske et al., 2015; Baniecki et al., 2017; Kim et al., 2019; Hoffmann et al., 2026), which are too few for a verdict. Two of the five are photoemission values that their authors think 0.3 and 0.4 eV too small, and two more junctions were left out since laboratories disagree. Its mean error was 0.58 eV in a value, more than the measured values' mean size of 0.34 eV, and 0.43 eV in a change between two junctions, which beats predicting no change (0.73 eV) only through one of the five. Two barriers calculated as 1.1 eV were measured as 0.16 and 0.30 eV, and one calculated as −0.54 eV as 0.15 eV. HSE06, which hadn't been chosen beforehand, did better on the same five, with 0.37 eV in a value and 0.16 eV in a change. The barrier for electrons did worse than predicting no change, with a mean error of 1.2 eV on six junctions, whose values were derived from valence offsets and gaps, or from tunnelling fits that their authors call underestimates (Kim et al., 2017 and 2019; Cho et al., 2021). Alloys and the gaps are unchecked.", "properties": {"barrier for holes": {"bar": "missed, with too few cases, an error in a change of 0.43 eV, against a bar of 0.35 and 0.73 for predicting no change, and an error in a value of 0.58 eV, against a bar of 0.17", "least_change_taken_as_resolved": "0.75 eV"}}, "failed": {"barrier for electrons": "an error in a change of 0.83 eV, against a bar of 0.13 and 0.27 for predicting no change"}}, "warnings": "An alloy is one small ordered cell, the interfaces are undoped, and the atoms don't vibrate. Whether a layer could be grown, or would relax its strain, separate or take another structure, is untested. Each bulk layer keeps a centre of inversion, so a ferroelectric is calculated unpolarised. The superlattice's free planes can polarise. In five junctions with a titanate, barring their moves in the plane changed the r²SCAN line-up by up to 0.05 eV. Relaxed in the DFT code's r²SCAN, eleven alloys' lattice constants lay from 0.1% below to 0.8% above the interpolated ones, so an alloy's strains can be out by that much. Two B cations in equal amounts are in rock-salt order, whose gap may be far from a random alloy's. The layers share an AO plane at one interface and a BO₂ plane at the other, and the barriers are the mean of the two. Those planes leave no charge even where the cations' valences differ, so any electron gas is left out.", "definitions": "The barrier for electrons is the second layer's conduction edge less the first's, and that for holes is the first's valence edge less the second's. Of the four methods, the last is the result, and the only one that the check against measurements speaks of. The substrate only sets the lattice in the plane. Strain is positive under tension, against a lattice that in an alloy is interpolated linearly between calculated ones.", "barriers_from_the_first_layer_into_the_second_eV": {"r²SCAN": {"electrons": -1.674, "holes": 0.681}, "HSE06": {"electrons": -1.624, "holes": 0.886}, "dielectric-dependent hybrid": {"electrons": -1.567, "holes": 0.933}, "that hybrid with spin–orbit coupling": {"electrons": -1.012, "holes": 0.934}}, "calculated_alignment": "staggered (type II)", "layers": [{"material": "La₀.₅Bi₀.₅Ga₀.₅Sc₀.₅O₃", "is_an_ordered_model_of_an_alloy": true, "strains_along_the_cell_vectors_in_the_plane_percent": [0.77, 0.77], "principal_strains_in_the_plane_percent": [0.77, 0.77], "strain_along_the_growth_percent": -0.56, "mean_bonds_A": {"Ga–O": 2.007, "Sc–O": 2.105}, "mean_B_O_B_angles_degrees": {"in the plane": 150.9, "across the plane": 150.0}, "electronic_permittivity_r2scan": 5.38, "share_of_exact_exchange": 0.186, "orbitals_of_the_edges_r2scan": {"valence": {"O 2p": 0.812, "La 4f": 0.008, "Bi 6s": 0.162}, "conduction": {"O 2s": 0.058, "O 2p": 0.131, "Ga 4s": 0.009, "Ga 4p": 0.013, "Sc 3d": 0.088, "La 5d": 0.062, "La 4f": 0.016, "Bi 6p": 0.618}}, "gap_eV": {"r²SCAN": 3.612, "HSE06": 4.309, "dielectric-dependent hybrid": 4.548, "that hybrid with spin–orbit coupling": 3.845}, "structure_before_relaxing_A": {"symbols": ["O", "O", "O", "O", "O", "O", "O", "O", "O", "O", "O", "O", "Ga", "Sc", "Sc", "Ga", "La", "Bi", "La", "Bi"], "cell": [[5.649, 0.0, 0.0], [0.0, 5.649, 0.0], [0.0, 0.0, 7.891736]], "positions": [[1.271025, 1.553475, -0.197295], [4.095525, 1.271025, 0.197295], [1.553475, 4.377975, -0.197295], [4.377975, 4.095525, 0.197295], [0.282447, 0.0, 1.972934], [2.542053, 2.8245, 1.972934], [1.271025, 1.553475, 4.143163], [4.095525, 1.271025, 3.748573], [1.553475, 4.377975, 4.143163], [4.377975, 4.095525, 3.748573], [-0.282447, 0.0, 5.918802], [3.106947, 2.8245, 5.918802], [0.0, 0.0, 0.0], [2.8245, 2.8245, 0.0], [0.0, 0.0, 3.945868], [2.8245, 2.8245, 3.945868], [2.8245, 0.0, 1.972934], [0.0, 2.8245, 1.972934], [2.8245, 0.0, 5.918802], [0.0, 2.8245, 5.918802]]}, "structure_after_relaxing_A": {"symbols": ["O", "O", "O", "O", "O", "O", "O", "O", "O", "O", "O", "O", "Ga", "Sc", "Sc", "Ga", "La", "Bi", "La", "Bi"], "cell": [[5.649, 0.0, 0.0], [0.0, 5.649, 0.0], [0.004691, 0.022813, 7.883752]], "positions": [[1.118775, 1.667047, 7.485587], [4.001985, 1.119067, 0.314372], [1.651706, 4.552746, 7.569379], [4.534916, 4.004765, 0.398165], [0.467276, 0.179152, 1.91472], [2.275745, 2.924014, 2.023727], [1.209942, 1.70431, 4.362617], [3.929276, 1.18662, 3.62941], [1.724415, 4.485193, 4.254342], [4.443749, 3.967502, 3.521135], [5.186415, -0.15634, 5.969032], [3.377946, 2.747799, 5.860025], [-0.0, 0.0, -0.0], [2.8245, 2.8245, 0.0], [0.002345, 0.011406, 3.941876], [2.826845, 2.835906, 3.941876], [2.862223, -0.209255, 1.980111], [-0.042231, 2.611807, 1.956777], [2.791468, 0.232067, 5.90364], [0.046922, 3.060006, 5.926975]]}}, {"material": "KTaO₃", "is_an_ordered_model_of_an_alloy": false, "strains_along_the_cell_vectors_in_the_plane_percent": [0.11, 0.11], "principal_strains_in_the_plane_percent": [0.11, 0.11], "strain_along_the_growth_percent": -0.03, "mean_bonds_A": {"Ta–O": 1.996}, "mean_B_O_B_angles_degrees": {"in the plane": 180.0, "across the plane": 180.0}, "electronic_permittivity_r2scan": 4.91, "share_of_exact_exchange": 0.204, "orbitals_of_the_edges_r2scan": {"valence": {"O 2p": 1.0}, "conduction": {"Ta 5d": 1.0}}, "gap_eV": {"r²SCAN": 2.619, "HSE06": 3.571, "dielectric-dependent hybrid": 3.914, "that hybrid with spin–orbit coupling": 3.768}, "structure_before_relaxing_A": {"symbols": ["O", "O", "O", "O", "O", "O", "O", "O", "O", "O", "O", "O", "Ta", "Ta", "Ta", "Ta", "K", "K", "K", "K"], "cell": [[5.649, 0.0, 0.0], [0.0, 5.649, 0.0], [0.0, 0.0, 7.974913]], "positions": [[1.271025, 1.553475, -0.199383], [4.095525, 1.271025, 0.199383], [1.553475, 4.377975, -0.199383], [4.377975, 4.095525, 0.199383], [0.282436, 0.0, 1.993728], [2.542064, 2.8245, 1.993728], [1.271025, 1.553475, 4.18684], [4.095525, 1.271025, 3.788074], [1.553475, 4.377975, 4.18684], [4.377975, 4.095525, 3.788074], [-0.282436, 0.0, 5.981185], [3.106936, 2.8245, 5.981185], [0.0, 0.0, 0.0], [2.8245, 2.8245, 0.0], [0.0, 0.0, 3.987457], [2.8245, 2.8245, 3.987457], [2.8245, 0.0, 1.993728], [0.0, 2.8245, 1.993728], [2.8245, 0.0, 5.981185], [0.0, 2.8245, 5.981185]]}, "structure_after_relaxing_A": {"symbols": ["O", "O", "O", "O", "O", "O", "O", "O", "O", "O", "O", "O", "Ta", "Ta", "Ta", "Ta", "K", "K", "K", "K"], "cell": [[5.649, 0.0, 0.0], [0.0, 5.649, 0.0], [0.0, 0.0, 7.97728]], "positions": [[1.41225, 1.412257, 7.977248], [4.23675, 1.412243, 3.2e-05], [1.41225, 4.236757, 7.977248], [4.23675, 4.236743, 3.2e-05], [3.2e-05, -4.9e-05, 1.99432], [2.824468, 2.824451, 1.99432], [1.41225, 1.412257, 3.988672], [4.23675, 1.412243, 3.988608], [1.41225, 4.236757, 3.988672], [4.23675, 4.236743, 3.988608], [5.648968, 4.9e-05, 5.98296], [2.824532, 2.824549, 5.98296], [0.0, -0.0, 0.0], [2.8245, 2.8245, 0.0], [0.0, -0.0, 3.98864], [2.8245, 2.8245, 3.98864], [2.824524, -3.4e-05, 1.99432], [-2.4e-05, 2.824466, 1.99432], [2.824476, 3.4e-05, 5.98296], [2.4e-05, 2.824534, 5.98296]]}}], "superlattice": {"thicknesses_A": {"KTaO₃": 21.9, "La₀.₅Bi₀.₅Ga₀.₅Sc₀.₅O₃": 25.6}, "atoms_held": [1, 3, 6, 8, 11, 14, 17, 20, 23, 26, 29, 31, 34, 36, 39, 42, 45, 48, 51, 53, 56, 59, 63, 66, 70, 73, 76, 79, 82, 85, 89, 92, 95, 98, 102, 105, 108, 111, 115, 118], "structure_before_relaxing_A": {"symbols": ["O", "O", "O", "O", "O", "O", "O", "O", "O", "O", "O", "O", "O", "O", "O", "O", "O", "O", "O", "O", "O", "O", "O", "O", "O", "O", "O", "O", "O", "O", "O", "O", "O", "Ta", "Ta", "Ta", "Ta", "Ta", "Ta", "Ta", "Ta", "Ta", "Ta", "Ta", "K", "K", "K", "K", "K", "K", "K", "K", "K", "K", "K", "O", "O", "O", "O", "O", "O", "O", "O", "O", "O", "O", "O", "O", "O", "O", "O", "O", "O", "O", "O", "O", "O", "O", "O", "O", "O", "O", "O", "O", "O", "O", "O", "O", "O", "O", "O", "O", "O", "O", "Ga", "Ga", "Ga", "Sc", "Sc", "Sc", "Sc", "Sc", "Sc", "Sc", "Ga", "Ga", "Ga", "La", "La", "La", "Bi", "Bi", "Bi", "La", "La", "La", "La", "Bi", "Bi", "Bi"], "cell": [[5.649, 0.0, 0.0], [0.0, 5.649, 0.0], [0.015246, 0.074142, 47.559714]], "positions": [[1.427496, 1.486399, 47.559682], [1.41225, 1.412257, 7.977248], [1.41225, 1.412257, 15.954528], [4.23675, 1.412243, 7.977312], [4.23675, 1.412243, 15.954592], [1.427496, 4.310899, 47.559682], [1.41225, 4.236757, 7.977248], [1.41225, 4.236757, 15.954528], [4.23675, 4.236743, 7.977312], [4.23675, 4.236743, 15.954592], [5.649032, 5.648951, 1.99432], [5.649032, 5.648951, 9.9716], [5.649032, 5.648951, 17.94888], [2.824468, 2.824451, 1.99432], [2.824468, 2.824451, 9.9716], [2.824468, 2.824451, 17.94888], [1.41225, 1.412257, 3.988672], [1.41225, 1.412257, 11.965952], [1.41225, 1.412257, 19.943232], [4.23675, 1.412243, 3.988608], [4.23675, 1.412243, 11.965888], [4.23675, 1.412243, 19.943168], [1.41225, 4.236757, 3.988672], [1.41225, 4.236757, 11.965952], [1.41225, 4.236757, 19.943232], [4.23675, 4.236743, 3.988608], [4.23675, 4.236743, 11.965888], [4.23675, 4.236743, 19.943168], [5.648968, 5.649049, 5.98296], [5.648968, 5.649049, 13.96024], [2.824532, 2.824549, 5.98296], [2.824532, 2.824549, 13.96024], [2.824532, 2.824549, 21.93752], [-0.0, -0.0, -0.0], [5.649, 5.649, 7.97728], [5.649, 5.649, 15.95456], [2.8245, 2.8245, 7.97728], [2.8245, 2.8245, 15.95456], [5.649, 5.649, 3.98864], [5.649, 5.649, 11.96592], [5.649, 5.649, 19.9432], [2.8245, 2.8245, 3.98864], [2.8245, 2.8245, 11.96592], [2.8245, 2.8245, 19.9432], [2.824524, 5.648966, 1.99432], [2.824524, 5.648966, 9.9716], [2.824524, 5.648966, 17.94888], [5.648976, 2.824466, 1.99432], [5.648976, 2.824466, 9.9716], [5.648976, 2.824466, 17.94888], [2.824476, 5.649034, 5.98296], [2.824476, 5.649034, 13.96024], [5.649024, 2.824534, 5.98296], [5.649024, 2.824534, 13.96024], [5.649024, 2.824534, 21.93752], [1.115257, 1.649937, 23.510293], [1.119948, 1.67275, 31.394045], [1.124639, 1.695564, 39.277797], [4.003158, 1.124771, 24.22283], [4.007849, 1.147584, 32.106582], [4.01254, 1.170396, 39.990334], [4.001985, 1.119067, 0.314372], [1.648188, 4.535636, 23.594085], [1.652879, 4.55845, 31.477837], [1.65757, 4.581262, 39.361589], [4.536089, 4.010469, 24.306623], [4.54078, 4.033282, 32.190375], [4.545471, 4.056095, 40.074127], [4.534916, 4.004765, 0.398165], [0.468449, 0.184855, 25.823178], [0.47314, 0.207668, 33.70693], [0.477831, 0.230481, 41.590682], [2.276918, 2.929717, 25.932185], [2.281609, 2.95253, 33.815937], [2.2863, 2.975344, 41.699689], [1.211115, 1.710014, 28.271075], [1.215806, 1.732826, 36.154827], [1.220497, 1.75564, 44.038579], [3.930449, 1.192323, 27.537868], [3.93514, 1.215136, 35.42162], [3.939831, 1.237949, 43.305372], [1.725588, 4.490896, 28.1628], [1.730279, 4.51371, 36.046552], [1.73497, 4.536522, 43.930304], [4.444922, 3.973206, 27.429593], [4.449613, 3.996019, 35.313345], [4.454304, 4.018832, 43.197097], [5.182897, 5.475551, 21.993738], [5.187588, 5.498364, 29.87749], [5.192279, 5.521176, 37.761242], [5.19697, 5.54399, 45.644994], [3.379119, 2.753503, 29.768483], [3.38381, 2.776316, 37.652235], [3.388501, 2.799128, 45.535987], [5.650173, 5.654703, 23.908458], [5.654864, 5.677516, 31.79221], [5.659555, 5.70033, 39.675962], [2.825673, 2.830204, 23.908458], [2.830364, 2.853016, 31.79221], [2.835055, 2.87583, 39.675962], [2.8245, 2.8245, 0.0], [5.652518, 5.66611, 27.850334], [5.657209, 5.688922, 35.734086], [5.6619, 5.711736, 43.617838], [2.828018, 2.84161, 27.850334], [2.832709, 2.864422, 35.734086], [2.8374, 2.887236, 43.617838], [2.863396, 5.445448, 25.888569], [2.868087, 5.468262, 33.772321], [2.872778, 5.491075, 41.656073], [5.607942, 2.61751, 25.865235], [5.612633, 2.640324, 33.748987], [5.617324, 2.663136, 41.632739], [2.78795, 0.214957, 21.928346], [2.792641, 0.23777, 29.812098], [2.797332, 0.260583, 37.69585], [2.802023, 0.283396, 45.579602], [0.048095, 3.06571, 29.835433], [0.052786, 3.088522, 37.719185], [0.057477, 3.111336, 45.602937]]}, "structure_after_relaxing_A": {"symbols": ["O", "O", "O", "O", "O", "O", "O", "O", "O", "O", "O", "O", "O", "O", "O", "O", "O", "O", "O", "O", "O", "O", "O", "O", "O", "O", "O", "O", "O", "O", "O", "O", "O", "Ta", "Ta", "Ta", "Ta", "Ta", "Ta", "Ta", "Ta", "Ta", "Ta", "Ta", "K", "K", "K", "K", "K", "K", "K", "K", "K", "K", "K", "O", "O", "O", "O", "O", "O", "O", "O", "O", "O", "O", "O", "O", "O", "O", "O", "O", "O", "O", "O", "O", "O", "O", "O", "O", "O", "O", "O", "O", "O", "O", "O", "O", "O", "O", "O", "O", "O", "O", "Ga", "Ga", "Ga", "Sc", "Sc", "Sc", "Sc", "Sc", "Sc", "Sc", "Ga", "Ga", "Ga", "La", "La", "La", "Bi", "Bi", "Bi", "La", "La", "La", "La", "Bi", "Bi", "Bi"], "cell": [[5.649, 0.0, 0.0], [0.0, 5.649, 0.0], [0.015246, 0.074142, 47.559714]], "positions": [[1.240709, 1.54837, 47.188496], [1.41225, 1.412257, 7.977248], [1.406836, 1.396762, 15.936032], [4.23675, 1.412243, 7.977312], [4.233106, 1.39649, 15.966128], [1.557377, 4.529593, 47.226931], [1.41225, 4.236757, 7.977248], [1.407152, 4.220281, 15.932972], [4.23675, 4.236743, 7.977312], [4.232401, 4.219853, 15.966115], [5.735453, 5.658011, 1.983675], [5.649032, 5.648951, 9.9716], [5.696829, 5.617592, 17.941413], [2.735623, 2.827363, 2.069739], [2.824468, 2.824451, 9.9716], [2.761324, 2.79833, 17.932835], [1.402129, 1.401304, 4.039771], [1.41225, 1.412257, 11.965952], [1.459086, 1.324716, 20.05364], [4.24056, 1.407173, 3.983716], [4.23675, 1.412243, 11.965888], [4.231143, 1.372599, 19.844217], [1.396474, 4.242514, 4.038254], [1.41225, 4.236757, 11.965952], [1.435276, 4.227794, 20.053066], [4.238494, 4.247496, 3.981827], [4.23675, 4.236743, 11.965888], [4.210514, 4.230046, 19.882219], [5.632124, 5.648281, 5.994214], [5.648968, 5.649049, 13.96024], [2.831782, 2.826859, 6.008534], [2.824532, 2.824549, 13.96024], [2.989498, 2.70248, 21.838394], [-0.04027, 0.020668, 0.063502], [5.649, 5.649, 7.97728], [5.65675, 5.668032, 15.94708], [2.8245, 2.8245, 7.97728], [2.824219, 2.844016, 15.940976], [5.662069, 5.615377, 4.040973], [5.649, 5.649, 11.96592], [5.629383, 5.672612, 19.946625], [2.825692, 2.787873, 3.974461], [2.8245, 2.8245, 11.96592], [2.837358, 2.854458, 19.92989], [2.825233, 5.621854, 2.034538], [2.824524, 5.648966, 9.9716], [2.819746, 5.652106, 17.911478], [5.637303, 2.799291, 2.031376], [5.648976, 2.824466, 9.9716], [5.648191, 2.826926, 17.925894], [2.828007, 5.639184, 5.997517], [2.824476, 5.649034, 13.96024], [5.646927, 2.814804, 5.997443], [5.649024, 2.824534, 13.96024], [5.673283, 2.840071, 22.045347], [1.384621, 1.364697, 23.786689], [1.119948, 1.67275, 31.394045], [1.125955, 1.699523, 39.269347], [4.091768, 1.090244, 24.058057], [4.007849, 1.147584, 32.106582], [4.012689, 1.178411, 39.973054], [4.076955, 1.162033, -0.016452], [1.649446, 4.436716, 23.628494], [1.652879, 4.55845, 31.477837], [1.652913, 4.577639, 39.346144], [4.456135, 4.095924, 24.218199], [4.54078, 4.033282, 32.190375], [4.534021, 4.067212, 40.07266], [4.498632, 4.031859, 0.002173], [0.415338, -0.286609, 25.869821], [0.47314, 0.207668, 33.70693], [0.470544, 0.225585, 41.531663], [2.406059, 3.013456, 25.969633], [2.281609, 2.95253, 33.815937], [2.306542, 2.978443, 41.666413], [1.240224, 1.696623, 28.247441], [1.215806, 1.732826, 36.154827], [1.223826, 1.7332, 43.928162], [3.898558, 1.173522, 27.573019], [3.93514, 1.215136, 35.42162], [3.938128, 1.219312, 43.293511], [1.664665, 4.456795, 28.234448], [1.730279, 4.51371, 36.046552], [1.767433, 4.574177, 43.822973], [4.431731, 4.005925, 27.519253], [4.449613, 3.996019, 35.313345], [4.522791, 3.955555, 43.259275], [5.413349, 5.616233, 21.869779], [5.184219, 5.494224, 29.891217], [5.192279, 5.521176, 37.761242], [5.270294, 5.50666, 45.539858], [3.37995, 2.766226, 29.784135], [3.38381, 2.776316, 37.652235], [3.280789, 2.845031, 45.466111], [5.707362, 5.652768, 23.903435], [5.654864, 5.677516, 31.79221], [5.65387, 5.702598, 39.647024], [2.814654, 2.777403, 23.957258], [2.830364, 2.853016, 31.79221], [2.841012, 2.880717, 39.65378], [2.800535, 2.858958, 0.026656], [5.634245, 5.777918, 27.894566], [5.657209, 5.688922, 35.734086], [5.693998, 5.742907, 43.529785], [2.839685, 2.858099, 27.879439], [2.832709, 2.864422, 35.734086], [2.775663, 2.876652, 43.571395], [2.855152, 5.547389, 25.84525], [2.868087, 5.468262, 33.772321], [2.868301, 5.497691, 41.632164], [5.665889, 3.147758, 25.881943], [5.612633, 2.640324, 33.748987], [5.631889, 2.661871, 41.602362], [2.82371, 0.0925, 22.107567], [2.783446, 0.247247, 29.81387], [2.797332, 0.260583, 37.69585], [2.769761, 0.282402, 45.532005], [0.066196, 3.135358, 29.82939], [0.052786, 3.088522, 37.719185], [-0.181954, 3.204562, 45.496635]]}}, "run_times": ["r²SCAN relaxation of a strained layer in the DFT code, 4 runs (20 atoms): 31 to 86 s each on 16 vCPUs (AMD EPYC, Intel Xeon).", "r²SCAN bands and permittivity of a strained layer in the DFT code, 2 runs (20 atoms): 79 to 173 s each on 16 vCPUs (Intel Xeon).", "r²SCAN, HSE06, dielectric-dependent hybrid and spin–orbit levels of a strained layer in the DFT code, 2 runs (20 atoms): 150 to 187 s each on 16 vCPUs (AMD EPYC, Intel Xeon).", "r²SCAN relaxation of the superlattice (120 atoms): 334 s on 16 vCPUs (AMD EPYC)."]}